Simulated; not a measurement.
{"formula": "AgCuIn2Se4", "space_group": "I-4", "property": "surface energy and band edges", "of": {"face": "(0 0 1)", "terminations": ["half a plane of Se, with CuIn at 1.39 Å beneath it as cut", "half a plane of Se, with AgIn at 1.56 Å beneath it as cut"]}, "method": {"name": "r²SCAN+rVV10 on a slab, with HSE06 for the band edges that are marked so", "program": "dft", "known_error": "In our tests on ten faces, ionisation energies were on average 0.4 eV off in HSE06 and 0.8 in r²SCAN, and up to 1.1 and 1.7 too low (MgO), and seven faces' affinities 0.3 and 0.4 eV off on average, and up to 0.9 and 1.2; the surface energy is untested."}, "notes": ["Those differ slightly, which adds to the error of any difference between the runs, and can by itself fail a check.", "The cut leaves half of one plane on each side, and a face that ends in a whole plane can have very different values.", "The cut breaks 5.7 In–Se (2.60 to 2.61 Å), 2.9 Ag–Se (2.62 Å) and 2.9 Cu–Se (2.41 Å) bonds per nm², for the two new faces together.", "The slab's two sides differ, so its energy and stress are their means, and any pair of numbers is in the order of the terminations.", "The slab is bare and stoichiometric. A learned potential (PET-OMat) chose its cut and starting positions, from which r²SCAN+rVV10 relaxed it, with its middle held. A reconstruction may have been missed.", "The remaining notes are on the crystal's structure and ground state.", "r²SCAN+rVV10 puts Cu's and Ag's filled d levels too high, so such a compound's gap is typically 0.6 to 1.1 eV too narrow, and can close."], "caution": "Some of these results are doubtful; see the notes after them.", "values": {"mean_surface_energy_J_per_m2": 0.75, "ionisation_energy_eV": [4.82, 4.76], "electron_affinity_eV": [4.71, 4.65], "ionisation_energy_hse06_eV": [5.17, 5.11], "electron_affinity_hse06_eV": [4.35, 4.29], "mean_tensile_surface_stress_averaged_over_directions_N_per_m": 0.7, "outer_atoms_move_out_from_slab_middle_A": [{"Se": -0.11}, {"Se": -0.07}]}, "structure": {"cell": {"a": 5.911, "c": 11.831}, "sites": [["Ag", "2a", 0, 0, 0], ["Cu", "2c", 0, 0.5, 0.25], ["In", "2b", 0, 0, 0.5], ["In", "2d", 0, 0.5, 0.75], ["Se", "8g", 0.2338, 0.263, 0.3678]], "relaxed_in": "r²SCAN+rVV10", "starting_structure": "a calculated one from the Materials Project", "slab": {"atoms": 64, "thickness_A": 23.7, "surface_cell": {"a": 5.91, "b": 11.82, "gamma": 90.0}}}, "ground_state": {"method": "r²SCAN+rVV10", "program": "dft", "energy_above_hull_meV_per_atom": 4, "magnetic_order": "none"}, "notes_on_the_results": {"notes": ["Relaxing forms new Se–Se bonds of 2.42 Å.", "It moves In atoms by up to 1.7 Å, so the values are of a face that has rearranged, and may no longer end as it was cut.", "Another cut of this face gives 0.7 J/m², as the mean of its two sides."]}, "run_times": {"this_property": ["The learned potential PET-OMat, first guess at the structure, which DFT may not use (8 atoms): 10 s on 4 vCPUs (AMD EPYC).", "The learned potential PET-OMat, screening and relaxations of candidate slabs, 3 runs (at most 128 atoms): from 89 s (1 face) to 6.2 min (14 faces) on 16 vCPUs (AMD EPYC), summing to 9.5 min.", "r²SCAN+rVV10 single point, 26 runs: from 12 s (16 atoms, 90 k-points) to 3.4 min (64 atoms, 50 k-points, cell with vacuum) on 16 vCPUs (AMD EPYC), summing to 29 min.", "r²SCAN+rVV10 single point, 2 runs (8 atoms): 28 s (144 k-points) and 29 s (140 k-points) on 4 vCPUs (AMD EPYC).", "r²SCAN+rVV10 relaxation in a fixed cell, 10 runs (cell with vacuum): from 51 s (24 atoms, 16 k-points, 5 steps) to 3.5 min (64 atoms, 8 k-points, 8 steps) on 16 vCPUs (AMD EPYC), summing to 18 min.", "r²SCAN+rVV10 single point with band energies, 5 runs (cell with vacuum): from 69 s (32 atoms, 20 k-points, bands at 29 k-points) to 4.4 min (64 atoms, 15 k-points, bands at 22 k-points) on 16 vCPUs (AMD EPYC), summing to 13 min.", "r²SCAN+rVV10 single point with band energies, 2 runs (8 atoms, bands at 1 k-point): 9 s (75 k-points) and 12 s (5×5×5 k-mesh) on 4 vCPUs (AMD EPYC).", "HSE06 single point (8 atoms, 75 k-points): 21 s on 16 vCPUs (AMD EPYC).", "HSE06 single point, 4 runs: from 52 s (8 atoms, 75 k-points) to 12 min (24 atoms, 9 k-points, cell with vacuum) on 16 vCPUs (AMD EPYC), summing to 34 min.", "HSE06 single point, 2 runs (48 atoms, cell with vacuum): 30 min (4 k-points) and 39 min (6 k-points) on 32 vCPUs (AMD EPYC).", "HSE06 single point with band energies (8 atoms, 75 k-points, bands at 3 k-points): 45 s on 16 vCPUs (AMD EPYC).", "Together these used 65 vCPU-hours.", "These runs were for 5 cuts of its faces together."]}}